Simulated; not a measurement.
{"formula": "RbCdP", "space_group": "P6_3/mmc", "property": "relaxed structure and formation energy", "method": {"name": "r²SCAN+rVV10", "program": "dft"}, "notes": ["A learned potential took the relaxation's first steps, and DFT finished it. No distortion of lower symmetry was looked for, except any that an order of spins or orbitals brings, so the crystal may be unstable against one.", "The hull is built from a list of measured and predicted phases of these elements, in the same method. Most of those were relaxed by a learned potential and then loosely by DFT, which in a few left the potential's cell as it was.", "The formation energy is relative to bcc Rb, hcp Cd and black P (measured enthalpies usually start from red P or else from white P, which lies higher)."], "caution": "Some of these results are doubtful; see the notes after them.", "values": {"formation_energy_eV_per_atom": -0.452, "energy_above_hull_meV_per_atom": 13, "cohesive_energy_eV_per_atom": 2.35, "band_gap_eV": 0.66, "gap_is_direct": true, "least_direct_gap_eV": 0.66, "density_g_per_cm3": 4.31, "volume_Å3_per_atom": 29.39, "magnetic_order": "none", "dimensions_of_bonding": 3, "is_polar": false, "nearest_neighbours_Å": {"Cd–P": 2.54, "Rb–Cd": 3.66}, "neighbours": {"Rb": "6 Cd at 3.66 Å, 6 P at 3.66 Å and 6 Rb at 4.40 Å", "Cd": "3 P at 2.54 Å and 6 Rb at 3.66 Å [CdP₃ trigonal plane]", "P": "3 Cd at 2.54 Å and 6 Rb at 3.66 Å [PCd₃Rb₆ tricapped trigonal prism]"}, "lowest_mixture_of_other_formulas": [{"formula": "Rb2Cd5P4", "space_group": "Cmcm", "share_of_atoms": 0.611, "formation_energy_eV_per_atom": -0.35, "structure_is_by_analogy": true}, {"formula": "Rb4CdP2", "space_group": "R-3m", "share_of_atoms": 0.389, "formation_energy_eV_per_atom": -0.434, "structure_is_by_analogy": true}], "energy_above_that_mixture_meV_per_atom": -70}, "structure": {"cell": {"a": 4.4, "c": 10.516}, "sites": [["Rb", "2a", 0, 0, 0], ["Cd", "2c", "1/3", "2/3", 0.25], ["P", "2d", "1/3", "2/3", 0.75]], "relaxed_in": "r²SCAN+rVV10", "before_relaxation": {"source": "a calculated one, made by putting other elements into a structure from the Materials Project or the Crystallography Open Database and relaxing it with the learned potential PET-OMat", "space_group": "P6_3/mmc", "cell": {"a": 4.456, "c": 10.892}, "sites": [["Rb", "2a", 0, 0, 0], ["Cd", "2c", "1/3", "2/3", 0.25], ["P", "2d", "1/3", "2/3", 0.75]]}}, "notes_on_the_results": {"notes": ["With a gap as narrow as this crystal's, r²SCAN+rVV10 can put the wrong valley lowest, as it does in Ge.", "Through its 3 P, Cd shares corners with 6 Cd (Cd–P–Cd 120°). That count leaves out Rb.", "The crystal lies 13 meV per atom above another structure of this formula, one from Alexandria in space group P4/nmm. That structure has a formation energy of −0.465 eV per atom and 27.2 Å³ per atom, and is listed with 6 atoms in its primitive cell. On its own mesh of k-points, that structure's gap is 0.9 eV in r²SCAN+rVV10 (a full calculation, which looks between those k-points, may find it up to 1 eV narrower, or closed).", "The relaxed crystal is itself among the listed phases, one from OQMD.", "No moments survive from a start with parallel spins.", "The band gap is direct, at Γ.", "At its size, the gap in r²SCAN+rVV10 is typically 20 to 40% too narrow, by our tests, and can be under half the real one."], "on_the_method": {"known_error": "On compounds with a large volume per atom in our tests, it missed measured formation enthalpies by 0.06 eV per atom and volumes by 1.7% on average. Its competing phases and elements may have used any of our builds. Put on one zero, their energies agreed within 0.13 meV per atom in nine of ten, but about one magnetic run in fifty ended in another state."}}, "run_times": {"relaxation_and_ground_state": ["The learned potential PET-MAD, first guess at the structure, which DFT may not use (6 atoms): 11 s on 4 vCPUs (AMD EPYC).", "r²SCAN+rVV10 single point, 3 runs (6 atoms): from 6 s (81 k-points, spin-polarised) to 8 s (324 k-points) on 4 vCPUs (AMD EPYC), summing to 20 s.", "r²SCAN+rVV10 relaxation (6 atoms, 147 k-points, 4 steps): 7 s on 4 vCPUs (AMD EPYC).", "r²SCAN+rVV10 single point with band energies, 2 runs (6 atoms, 147 k-points): 5 s (bands at 3 k-points) and 8 s (bands at 71 k-points) on 4 vCPUs (AMD EPYC).", "Together these used 3.4 vCPU-minutes."]}}